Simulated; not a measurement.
{"formula": "KAgPu2Cl8", "space_group": "P2/m", "property": "Bader charges", "method": {"name": "r²SCAN+U (U = 1 eV on Pu), with Bader's analysis of the density", "program": "our DFT code", "known_error": "In our tests on over 100 crystals, our DFT code's and VASP's mean charges of an element differed by 0.01 e in the median, and by about 0.3 e at most, in perchlorates, where our DFT code's match a calculation with all the electrons."}, "notes": ["A Bader charge is not an oxidation state: in a salt it's usually smaller, and in an alloy it also counts how the atoms share the space.", "Our own script averages the atoms' charges, and gives any maximum of the density on a bond between two like atoms of a non-metal or metalloid to those atoms.", "The values leave out spin–orbit coupling.", "The remaining notes are on the crystal's structure and ground state.", "With spin–orbit coupling a gap in r²SCAN+U is usually too narrow, so it needn't be nearer the real one than the gap without.", "r²SCAN+U can choose the wrong magnetic order, or give one to a crystal that really has none."], "caution": "The crystal's structure or ground state is in some doubt; see the notes after the results.", "values": {"mean_charges_e": {"K": 0.87, "Ag": 0.66, "Pu": 2.07, "Cl": -0.71}, "mean_basin_volumes_Å3": {"K": 21.0, "Ag": 20.8, "Pu": 21.1, "Cl": 34.5}}, "structure": {"cell": {"a": 6.496, "b": 8.619, "c": 6.612, "beta": 93.61}, "sites": [["K", "1a", 0, 0, 0], ["Ag", "1b", 0, 0.5, 0], ["Pu", "2l", 0.5, 0.257, 0.5], ["Cl", "2m", 0.2835, 0, 0.6354], ["Cl", "2n", 0.2768, 0.5, 0.6518], ["Cl", "4o", 0.2458, 0.2752, 0.1659]], "relaxed_in": "r²SCAN+U (U = 1 eV on Pu)", "starting_structure": "a calculated one from the Alexandria database"}, "ground_state": {"method": "r²SCAN+U", "program": "our DFT code", "energy_above_hull_meV_per_atom": 59, "magnetic_order": "antiferromagnetic"}, "notes_on_the_results": {"notes": ["The basins leave out 3% of the cell, where the density is under 0.001 electrons per bohr³.", "The remaining notes are on the crystal's structure and ground state.", "The ground state's moments on plutonium are the spins alone, without the orbital moments that spin–orbit coupling brings. The real moments on plutonium, and their order, may be quite different, or they may vanish."]}, "run_times": {"this_property": ["Our DFT code, r²SCAN+U single point with Bader charges (12 atoms, 108 k-points, spin-polarised): 90 s on 16 vCPUs (Intel Xeon)."]}}